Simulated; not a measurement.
{"material": "amorphous Ti₀.₇Ga₀.₃O₁.₈₅ on Ge", "family": "amorphous insulators on silicon, germanium and other cubic channels", "design": {"channel": "Ge", "host": "Ti", "guest": "Ga", "share": 0.3, "nitrogen": 0}, "what": "one periodic stack of amorphous Ti₀.₇Ga₀.₃O₁.₈₅ and Ge(001), with two interfaces", "formula": "Ga14Ti33Ge88O103", "method": "A stack is periodic, with two abrupt interfaces on Ge(001), and has no native oxide, interlayer, hydrogen or fixed charge. The insulator has just enough extra anions to take the electrons of the faces' cut bonds. The insulator was melted and quenched between the faces by the learned potential PET-MAD, with every mass set to 25 u, under restraints that keep the channel whole, its back bonds free of anions, the anions apart and the film unpolarised. Then r²SCAN relaxed it for up to about eight steps at one k-point, with the channel's inner planes held, and lined up the two sides by the potentials at their atoms. The insulator's edges are medians over 6 cells of the glass alone, which PET-MAD quenched and r²SCAN relaxed. They are from PBE0 with 1/ε∞ of exact exchange, in one snapshot of PET-MAD's zero-point and 300 K vibrations. The channel's edges are HSE06's at r²SCAN's lattice, with the valence edge raised as spin–orbit coupling raises r²SCAN's. The code is our DFT code, but for the channel's lattice and spin–orbit shift and the glass's ε∞, which are VASP's.", "check_against_measurements": {"summary": "This method failed its check, against internal photoemission from one group on 12 channels and photoemission from seven groups on silicon. Between channels, a change in the insulator's conduction edge over the channel's valence edge was 0.68 eV off (root mean square), where 0.5 was allowed and predicting no change gives 0.70. A change of insulator was 0.69 eV off for electrons, against 0.64, and 0.87 for holes, against 0.92. Without silica, both were about twice as far off as predicting no change. Against internal photoemission, the conduction edges of insulators other than silica lay 0.5 eV too low on silicon, on average, and 0.5 eV too high on germanium. Barriers for holes were 0.7 eV too high on average, and Al₂O₃'s and HfO₂'s on silicon 0.9 to 2.3 eV too high. Nine of the alloy channels weren't compared, SiGe among them. The channel's gap, which the barrier for electrons subtracts, is unchecked, as are the density, the permittivity and the bonds.", "properties": {}}, "caveats": ["The potential feels no long-range field, and it sets where the ions near the interface end up, and so the interface's dipole. Melting eight pairs again in r²SCAN moved their mean barriers by up to 0.7 eV, and the standard errors leave that out.", "A stack has a gap if r²SCAN gives it over 0.3 eV at its one k-point. The others are averaged in, and the mean is unsound if they are the majority.", "By our own rule, a cell is partly crystallised if its cations' strongest Bragg peak is over half a perfect crystal's. Glassy ones have 0.15 to 0.4 of it, and some lie between.", "The hybrid's gaps of these glasses can miss those of real films by about 2 eV either way. Silica's is 9.9 eV against a measured 8.9 (Afanas'ev and Stesmans, 2000)."], "this_stack": {"electron_barrier_ev": 0.963, "hole_barrier_ev": 3.44, "r2scan_gap_at_one_k_point_ev": 0.639}, "mean_of_all_stacks": {"electron_barrier_ev": 1.194, "hole_barrier_ev": 3.208, "percent_with_a_gap": 100.0}, "partly_crystallised": false, "strongest_bragg_peak_of_the_cations": 0.36, "mean_atom_of_the_channel_faces": {"bonds_to_insulator_anions": 2.062, "bonds_to_insulator_cations": 0.062, "bonds_along_the_face": 0.0, "share_with_under_four_bonds": 0.0}, "largest_force_left_ev_angstrom": 0.091, "quench_ps": 14.7, "structure_from_learned_potential": {"lattice_angstrom": [[11.361, 0.0, 0.0], [0.0, 11.361, 0.0], [0.0, 0.0, 32.403]], "sites_fractional": [["Ge", 0.9741, 0.9715, 0.4436], ["Ge", 0.2773, 0.273, 0.4376], ["Ge", 0.9453, 0.4388, 0.4453], ["Ge", 0.3078, 0.8148, 0.4447], ["Ge", 0.5215, 0.0201, 0.4315], ["Ge", 0.7332, 0.2307, 0.4322], ["Ge", 0.4867, 0.4818, 0.4409], ["Ge", 0.7669, 0.7573, 0.4421], ["Ge", 0.1152, 0.371, 0.3996], ["Ge", 0.3792, 0.1329, 0.3918], ["Ge", 0.1341, 0.88, 0.4004], ["Ge", 0.3786, 0.6375, 0.4016], ["Ge", 0.6193, 0.3741, 0.3932], ["Ge", 0.8758, 0.1121, 0.3948], ["Ge", 0.6346, 0.8715, 0.3946], ["Ge", 0.8742, 0.6104, 0.4], ["Ge", 0.0, 0.2457, 0.3524], ["Ge", 0.2484, 0.0026, 0.3519], ["Ge", 0.0046, 0.7461, 0.3556], ["Ge", 0.2462, 0.5054, 0.3559], ["Ge", 0.5006, 0.2529, 0.3484], ["Ge", 0.7512, 0.997, 0.3497], ["Ge", 0.5015, 0.7491, 0.3525], ["Ge", 0.749, 0.5004, 0.3518], ["Ge", 0.125, 0.125, 0.3068], ["Ge", 0.375, 0.375, 0.3068], ["Ge", 0.125, 0.625, 0.3068], ["Ge", 0.375, 0.875, 0.3068], ["Ge", 0.625, 0.125, 0.3068], ["Ge", 0.875, 0.375, 0.3068], ["Ge", 0.625, 0.625, 0.3068], ["Ge", 0.875, 0.875, 0.3068], ["Ge", 0.0, 0.0, 0.263], ["Ge", 0.25, 0.25, 0.263], ["Ge", 0.0, 0.5, 0.263], ["Ge", 0.25, 0.75, 0.263], ["Ge", 0.5, 0.0, 0.263], ["Ge", 0.75, 0.25, 0.263], ["Ge", 0.5, 0.5, 0.263], ["Ge", 0.75, 0.75, 0.263], ["Ge", 0.125, 0.375, 0.2191], ["Ge", 0.375, 0.125, 0.2191], ["Ge", 0.125, 0.875, 0.2191], ["Ge", 0.375, 0.625, 0.2191], ["Ge", 0.625, 0.375, 0.2191], ["Ge", 0.875, 0.125, 0.2191], ["Ge", 0.625, 0.875, 0.2191], ["Ge", 0.875, 0.625, 0.2191], ["Ge", 0.0, 0.25, 0.1753], ["Ge", 0.25, 0.0, 0.1753], ["Ge", 0.0, 0.75, 0.1753], ["Ge", 0.25, 0.5, 0.1753], ["Ge", 0.5, 0.25, 0.1753], ["Ge", 0.75, 0.0, 0.1753], ["Ge", 0.5, 0.75, 0.1753], ["Ge", 0.75, 0.5, 0.1753], ["Ge", 0.125, 0.125, 0.1315], ["Ge", 0.375, 0.375, 0.1315], ["Ge", 0.125, 0.625, 0.1315], ["Ge", 0.375, 0.875, 0.1315], ["Ge", 0.625, 0.125, 0.1315], ["Ge", 0.875, 0.375, 0.1315], ["Ge", 0.625, 0.625, 0.1315], ["Ge", 0.875, 0.875, 0.1315], ["Ge", 0.0002, 0.9977, 0.0874], ["Ge", 0.2507, 0.2519, 0.0881], ["Ge", 0.9974, 0.5062, 0.0851], ["Ge", 0.2501, 0.748, 0.0852], ["Ge", 0.5048, 0.998, 0.0872], ["Ge", 0.752, 0.2494, 0.0874], ["Ge", 0.4949, 0.5042, 0.0875], ["Ge", 0.7517, 0.7506, 0.0853], ["Ge", 0.124, 0.377, 0.0445], ["Ge", 0.3813, 0.1268, 0.0463], ["Ge", 0.1226, 0.8704, 0.0417], ["Ge", 0.3676, 0.6196, 0.0395], ["Ge", 0.6264, 0.3809, 0.047], ["Ge", 0.863, 0.1108, 0.0445], ["Ge", 0.6308, 0.8815, 0.0413], ["Ge", 0.8743, 0.6286, 0.0372], ["Ge", 0.0146, 0.2244, 0.0085], ["Ge", 0.2368, 0.0221, 0.0053], ["Ge", 0.9765, 0.7826, 0.9927], ["Ge", 0.2613, 0.4695, 0.9946], ["Ge", 0.4876, 0.2728, 0.0045], ["Ge", 0.7603, 0.9871, 0.9858], ["Ge", 0.5186, 0.7302, 0.0012], ["Ge", 0.7256, 0.5108, 0.9973], ["O", 0.2171, 0.4778, 0.942], ["Ga", 0.0521, 0.9624, 0.8682], ["O", 0.3563, 0.1935, 0.5696], ["Ti", 0.3044, 0.9541, 0.7212], ["O", 0.383, 0.3757, 0.9868], ["Ti", 0.4374, 0.2022, 0.6853], ["O", 0.2169, 0.6275, 0.7872], ["O", 0.053, 0.6633, 0.8516], ["O", 0.1699, 0.3525, 0.5453], ["O", 0.2483, 0.7837, 0.493], ["O", 0.0067, 0.031, 0.491], ["O", 0.8269, 0.5556, 0.7276], ["O", 0.0953, 0.3331, 0.6355], ["Ti", 0.0435, 0.7204, 0.595], ["O", 0.2582, 0.7774, 0.7141], ["Ga", 0.0917, 0.8138, 0.6975], ["O", 0.713, 0.7065, 0.4896], ["Ti", 0.8131, 0.947, 0.7105], ["O", 0.2776, 0.1395, 0.8072], ["Ga", 0.7393, 0.4419, 0.6974], ["O", 0.834, 0.3318, 0.4601], ["Ti", 0.0661, 0.4665, 0.544], ["Ti", 0.9701, 0.0739, 0.7768], ["Ga", 0.2769, 0.4714, 0.7951], ["Ti", 0.6217, 0.4154, 0.6018], ["O", 0.4893, 0.7675, 0.9494], ["O", 0.882, 0.5407, 0.8843], ["Ti", 0.771, 0.6836, 0.7603], ["Ga", 0.3346, 0.7396, 0.7817], ["Ti", 0.2187, 0.3792, 0.8966], ["Ti", 0.0459, 0.6445, 0.7972], ["O", 0.0594, 0.3475, 0.8793], ["O", 0.7182, 0.9896, 0.6612], ["O", 0.0007, 0.3973, 0.7173], ["O", 0.7373, 0.0131, 0.8376], ["O", 0.0031, 0.4872, 0.4925], ["O", 0.3916, 0.5774, 0.7017], ["Ti", 0.7638, 0.0622, 0.607], ["O", 0.9973, 0.0611, 0.8301], ["O", 0.8438, 0.3677, 0.8195], ["O", 0.2147, 0.9513, 0.8627], ["Ga", 0.4537, 0.4559, 0.6674], ["Ti", 0.2646, 0.6535, 0.6731], ["O", 0.1134, 0.0393, 0.7519], ["O", 0.646, 0.5982, 0.7831], ["O", 0.0826, 0.0699, 0.9106], ["O", 0.7115, 0.5197, 0.567], ["O", 0.5009, 0.9806, 0.8059], ["O", 0.1619, 0.528, 0.6878], ["O", 0.9008, 0.097, 0.7168], ["Ti", 0.3349, 0.0043, 0.8233], ["O", 0.2403, 0.2024, 0.4834], ["O", 0.8576, 0.9851, 0.5731], ["O", 0.7931, 0.7159, 0.9196], ["Ti", 0.2222, 0.1914, 0.5385], ["O", 0.6787, 0.0194, 0.7443], ["O", 0.4571, 0.0826, 0.6478], ["O", 0.594, 0.8439, 0.8719], ["Ti", 0.6348, 0.7745, 0.9226], ["O", 0.0241, 0.7314, 0.9428], ["Ti", 0.994, 0.5567, 0.7019], ["Ti", 0.5098, 0.5762, 0.7453], ["O", 0.825, 0.2111, 0.6064], ["O", 0.3304, 0.1198, 0.725], ["O", 0.5402, 0.8075, 0.6367], ["O", 0.9777, 0.2753, 0.9582], ["O", 0.1144, 0.7323, 0.6486], ["O", 0.5831, 0.4728, 0.7065], ["O", 0.0295, 0.6961, 0.7348], ["O", 0.5501, 0.2399, 0.9562], ["O", 0.2194, 0.0264, 0.5353], ["Ti", 0.2702, 0.0652, 0.9064], ["Ga", 0.4478, 0.7406, 0.5985], ["Ti", 0.2334, 0.8728, 0.5409], ["O", 0.9464, 0.4108, 0.5786], ["Ti", 0.9837, 0.2458, 0.6026], ["O", 0.8786, 0.8551, 0.4584], ["O", 0.0087, 0.1174, 0.6392], ["O", 0.4684, 0.9327, 0.7122], ["O", 0.8966, 0.6788, 0.5873], ["Ga", 0.7256, 0.5001, 0.8963], ["O", 0.4302, 0.5041, 0.783], ["O", 0.692, 0.3492, 0.8781], ["O", 0.0752, 0.8607, 0.5642], ["O", 0.6155, 0.0727, 0.5873], ["O", 0.135, 0.2074, 0.7023], ["O", 0.7321, 0.4322, 0.9497], ["O", 0.6806, 0.9083, 0.9465], ["Ti", 0.6825, 0.1823, 0.7535], ["Ti", 0.5738, 0.7019, 0.8318], ["O", 0.6371, 0.635, 0.9819], ["O", 0.3345, 0.3402, 0.6778], ["O", 0.4215, 0.7214, 0.8321], ["O", 0.0161, 0.4868, 0.796], ["O", 0.4855, 0.7407, 0.7565], ["O", 0.2945, 0.9958, 0.9549], ["O", 0.2701, 0.4366, 0.85], ["Ti", 0.0452, 0.0669, 0.6883], ["O", 0.6258, 0.1257, 0.4557], ["Ga", 0.9978, 0.0039, 0.5461], ["O", 0.6217, 0.6165, 0.878], ["O", 0.9586, 0.9047, 0.6874], ["O", 0.6276, 0.1427, 0.8846], ["Ti", 0.1602, 0.3585, 0.683], ["O", 0.5547, 0.5155, 0.488], ["O", 0.8879, 0.9313, 0.7699], ["O", 0.5105, 0.5128, 0.6187], ["O", 0.7611, 0.1282, 0.9612], ["O", 0.1377, 0.1371, 0.9941], ["O", 0.373, 0.3846, 0.4562], ["O", 0.2965, 0.8996, 0.7786], ["O", 0.9274, 0.8569, 0.867], ["O", 0.9007, 0.9155, 0.9808], ["Ga", 0.9599, 0.4453, 0.8487], ["O", 0.0514, 0.1594, 0.5611], ["Ti", 0.9361, 0.7059, 0.8964], ["Ti", 0.6835, 0.2324, 0.9269], ["O", 0.333, 0.6513, 0.626], ["Ti", 0.7484, 0.23, 0.8394], ["O", 0.9386, 0.5623, 0.6532], ["O", 0.1832, 0.9615, 0.6824], ["O", 0.622, 0.2174, 0.8036], ["O", 0.5267, 0.6859, 0.5529], ["O", 0.1187, 0.6055, 0.5673], ["Ti", 0.9976, 0.2111, 0.9083], ["O", 0.8821, 0.7095, 0.8003], ["O", 0.4098, 0.0413, 0.8752], ["O", 0.2377, 0.3528, 0.7592], ["Ga", 0.8508, 0.5276, 0.6042], ["O", 0.8566, 0.1981, 0.887], ["Ti", 0.5014, 0.1894, 0.5935], ["Ti", 0.588, 0.0041, 0.8555], ["O", 0.8316, 0.1817, 0.7869], ["O", 0.7765, 0.3157, 0.731], ["Ti", 0.9171, 0.335, 0.7658], ["O", 0.5286, 0.2935, 0.6411], ["O", 0.7494, 0.4359, 0.641], ["O", 0.5758, 0.3039, 0.5648], ["O", 0.3418, 0.8464, 0.5768], ["O", 0.678, 0.8104, 0.7989], ["O", 0.554, 0.2188, 0.7205], ["O", 0.7398, 0.7992, 0.7217], ["Ga", 0.5702, 0.8963, 0.7589], ["Ti", 0.2019, 0.1981, 0.7588], ["O", 0.2602, 0.2281, 0.9085], ["Ga", 0.5501, 0.9481, 0.6587], ["O", 0.4197, 0.9224, 0.4595], ["Ti", 0.6313, 0.6098, 0.5248], ["Ga", 0.8245, 0.8807, 0.8193], ["O", 0.0412, 0.2412, 0.7776]]}, "structure_after_r2scan": {"lattice_angstrom": [[11.361, 0.0, 0.0], [0.0, 11.361, 0.0], [0.0, 0.0, 32.403]], "sites_fractional": [["Ge", 0.9733, 0.9728, 0.4422], ["Ge", 0.2785, 0.2722, 0.4363], ["Ge", 0.9479, 0.4376, 0.4436], ["Ge", 0.3072, 0.8134, 0.4427], ["Ge", 0.5211, 0.0185, 0.4299], ["Ge", 0.7334, 0.2305, 0.4305], ["Ge", 0.4863, 0.482, 0.4385], ["Ge", 0.7684, 0.7558, 0.4399], ["Ge", 0.1158, 0.3679, 0.399], ["Ge", 0.3793, 0.1324, 0.3912], ["Ge", 0.1349, 0.8822, 0.4002], ["Ge", 0.3805, 0.6384, 0.4007], ["Ge", 0.6193, 0.3739, 0.3924], ["Ge", 0.8757, 0.1118, 0.394], ["Ge", 0.6351, 0.8706, 0.394], ["Ge", 0.874, 0.608, 0.3994], ["Ge", 0.9996, 0.2452, 0.3514], ["Ge", 0.2484, 0.0026, 0.351], ["Ge", 0.0048, 0.7461, 0.3552], ["Ge", 0.2465, 0.5048, 0.3552], ["Ge", 0.5006, 0.2526, 0.3476], ["Ge", 0.751, 0.9968, 0.3489], ["Ge", 0.5021, 0.7496, 0.3513], ["Ge", 0.7491, 0.4996, 0.3507], ["Ge", 0.125, 0.125, 0.3068], ["Ge", 0.375, 0.375, 0.3068], ["Ge", 0.125, 0.625, 0.3068], ["Ge", 0.375, 0.875, 0.3068], ["Ge", 0.625, 0.125, 0.3068], ["Ge", 0.875, 0.375, 0.3068], ["Ge", 0.625, 0.625, 0.3068], ["Ge", 0.875, 0.875, 0.3068], ["Ge", 0.0, 0.0, 0.263], ["Ge", 0.25, 0.25, 0.263], ["Ge", 0.0, 0.5, 0.263], ["Ge", 0.25, 0.75, 0.263], ["Ge", 0.5, 0.0, 0.263], ["Ge", 0.75, 0.25, 0.263], ["Ge", 0.5, 0.5, 0.263], ["Ge", 0.75, 0.75, 0.263], ["Ge", 0.125, 0.375, 0.2191], ["Ge", 0.375, 0.125, 0.2191], ["Ge", 0.125, 0.875, 0.2191], ["Ge", 0.375, 0.625, 0.2191], ["Ge", 0.625, 0.375, 0.2191], ["Ge", 0.875, 0.125, 0.2191], ["Ge", 0.625, 0.875, 0.2191], ["Ge", 0.875, 0.625, 0.2191], ["Ge", 0.0, 0.25, 0.1753], ["Ge", 0.25, 0.0, 0.1753], ["Ge", 0.0, 0.75, 0.1753], ["Ge", 0.25, 0.5, 0.1753], ["Ge", 0.5, 0.25, 0.1753], ["Ge", 0.75, 0.0, 0.1753], ["Ge", 0.5, 0.75, 0.1753], ["Ge", 0.75, 0.5, 0.1753], ["Ge", 0.125, 0.125, 0.1315], ["Ge", 0.375, 0.375, 0.1315], ["Ge", 0.125, 0.625, 0.1315], ["Ge", 0.375, 0.875, 0.1315], ["Ge", 0.625, 0.125, 0.1315], ["Ge", 0.875, 0.375, 0.1315], ["Ge", 0.625, 0.625, 0.1315], ["Ge", 0.875, 0.875, 0.1315], ["Ge", 0.9985, 0.9983, 0.0872], ["Ge", 0.2493, 0.2522, 0.0879], ["Ge", 0.9978, 0.5054, 0.0855], ["Ge", 0.2486, 0.7477, 0.0854], ["Ge", 0.5036, 0.998, 0.0875], ["Ge", 0.7522, 0.2487, 0.0875], ["Ge", 0.4939, 0.5035, 0.0875], ["Ge", 0.7496, 0.7508, 0.0853], ["Ge", 0.1196, 0.3741, 0.0434], ["Ge", 0.3789, 0.1254, 0.0459], ["Ge", 0.1203, 0.8697, 0.0412], ["Ge", 0.3629, 0.6161, 0.039], ["Ge", 0.6236, 0.3782, 0.0465], ["Ge", 0.8602, 0.1092, 0.0433], ["Ge", 0.6258, 0.8788, 0.0407], ["Ge", 0.8723, 0.6264, 0.0375], ["Ge", 0.0118, 0.2203, 0.0078], ["Ge", 0.2329, 0.0219, 0.0055], ["Ge", 0.9728, 0.7788, 0.9934], ["Ge", 0.2582, 0.4639, 0.994], ["Ge", 0.4832, 0.2718, 0.0044], ["Ge", 0.7558, 0.9827, 0.9874], ["Ge", 0.5124, 0.728, 0.002], ["Ge", 0.7204, 0.5125, 0.9981], ["O", 0.2099, 0.4687, 0.9412], ["Ga", 0.0441, 0.9523, 0.8682], ["O", 0.3561, 0.1792, 0.5693], ["Ti", 0.305, 0.9445, 0.7203], ["O", 0.3789, 0.3709, 0.9844], ["Ti", 0.4327, 0.1917, 0.6849], ["O", 0.2099, 0.6207, 0.7859], ["O", 0.0473, 0.6615, 0.851], ["O", 0.17, 0.3465, 0.5463], ["O", 0.2497, 0.7812, 0.4918], ["O", 0.9903, 0.037, 0.4904], ["O", 0.8221, 0.548, 0.7258], ["O", 0.0946, 0.3261, 0.6365], ["Ti", 0.0415, 0.7135, 0.5934], ["O", 0.2569, 0.7686, 0.7124], ["Ga", 0.0882, 0.8062, 0.6971], ["O", 0.7159, 0.705, 0.4881], ["Ti", 0.8095, 0.9401, 0.7116], ["O", 0.273, 0.1319, 0.8062], ["Ga", 0.7357, 0.4335, 0.6957], ["O", 0.8346, 0.3331, 0.4575], ["Ti", 0.0662, 0.4607, 0.5434], ["Ti", 0.9603, 0.0699, 0.7789], ["Ga", 0.2671, 0.4633, 0.7936], ["Ti", 0.6167, 0.4118, 0.5989], ["O", 0.4812, 0.7642, 0.95], ["O", 0.8791, 0.534, 0.8843], ["Ti", 0.7639, 0.6725, 0.7591], ["Ga", 0.3288, 0.7313, 0.7809], ["Ti", 0.2107, 0.3723, 0.8957], ["Ti", 0.0395, 0.6385, 0.7973], ["O", 0.0514, 0.3388, 0.8788], ["O", 0.7193, 0.9852, 0.6626], ["O", 0.998, 0.3936, 0.7176], ["O", 0.7275, 0.9986, 0.8378], ["O", 0.0059, 0.4817, 0.4919], ["O", 0.3896, 0.5693, 0.6976], ["Ti", 0.7707, 0.0584, 0.6081], ["O", 0.9941, 0.0599, 0.8319], ["O", 0.8344, 0.3665, 0.8185], ["O", 0.2071, 0.9432, 0.8613], ["Ga", 0.4529, 0.4436, 0.6654], ["Ti", 0.2632, 0.6492, 0.6706], ["O", 0.103, 0.0365, 0.7529], ["O", 0.6379, 0.5884, 0.7809], ["O", 0.0754, 0.0571, 0.911], ["O", 0.7091, 0.5134, 0.5648], ["O", 0.4953, 0.9706, 0.8064], ["O", 0.1589, 0.5217, 0.6859], ["O", 0.8937, 0.0903, 0.718], ["Ti", 0.3287, 0.9967, 0.8234], ["O", 0.2461, 0.2035, 0.4834], ["O", 0.8651, 0.982, 0.5745], ["O", 0.7824, 0.7066, 0.9174], ["Ti", 0.2227, 0.1871, 0.5377], ["O", 0.6748, 0.0121, 0.7458], ["O", 0.4552, 0.0734, 0.6473], ["O", 0.5835, 0.8332, 0.8721], ["Ti", 0.627, 0.7723, 0.9238], ["O", 0.0151, 0.7241, 0.943], ["Ti", 0.9919, 0.5507, 0.7003], ["Ti", 0.5027, 0.568, 0.7433], ["O", 0.8248, 0.209, 0.6059], ["O", 0.325, 0.1099, 0.724], ["O", 0.5476, 0.8054, 0.6336], ["O", 0.9697, 0.2639, 0.9565], ["O", 0.1076, 0.7246, 0.648], ["O", 0.5796, 0.4643, 0.7049], ["O", 0.025, 0.6889, 0.734], ["O", 0.5451, 0.2345, 0.956], ["O", 0.2047, 0.0211, 0.5314], ["Ti", 0.26, 0.0568, 0.9063], ["Ga", 0.4498, 0.7446, 0.5957], ["Ti", 0.2334, 0.8693, 0.539], ["O", 0.9466, 0.4046, 0.5781], ["Ti", 0.9846, 0.2412, 0.6032], ["O", 0.8832, 0.8507, 0.455], ["O", 0.0009, 0.111, 0.6405], ["O", 0.4689, 0.9247, 0.7112], ["O", 0.8952, 0.6703, 0.5855], ["Ga", 0.7216, 0.499, 0.8977], ["O", 0.4196, 0.4952, 0.7798], ["O", 0.6861, 0.3476, 0.8789], ["O", 0.0756, 0.8519, 0.5627], ["O", 0.6207, 0.0666, 0.5892], ["O", 0.1306, 0.1996, 0.7023], ["O", 0.7291, 0.4329, 0.9506], ["O", 0.6733, 0.9055, 0.9462], ["Ti", 0.6788, 0.1759, 0.7534], ["Ti", 0.5658, 0.692, 0.8315], ["O", 0.633, 0.6362, 0.9814], ["O", 0.3318, 0.3312, 0.6776], ["O", 0.4128, 0.711, 0.8312], ["O", 0.0118, 0.48, 0.7966], ["O", 0.478, 0.7318, 0.755], ["O", 0.2895, 0.9911, 0.9548], ["O", 0.2598, 0.4296, 0.8485], ["Ti", 0.0389, 0.0605, 0.6898], ["O", 0.6248, 0.1258, 0.4533], ["Ga", 0.0031, 0.0002, 0.5447], ["O", 0.6129, 0.6027, 0.8754], ["O", 0.9541, 0.8977, 0.6887], ["O", 0.6212, 0.1404, 0.8825], ["Ti", 0.16, 0.3531, 0.6844], ["O", 0.5562, 0.5146, 0.4858], ["O", 0.8837, 0.9245, 0.7717], ["O", 0.5012, 0.5037, 0.6159], ["O", 0.7546, 0.1195, 0.9585], ["O", 0.1344, 0.1349, 0.9919], ["O", 0.3713, 0.3868, 0.4538], ["O", 0.2916, 0.8921, 0.7773], ["O", 0.9191, 0.8483, 0.8664], ["O", 0.892, 0.9052, 0.9789], ["Ga", 0.9528, 0.4364, 0.8486], ["O", 0.0539, 0.1547, 0.5624], ["Ti", 0.9292, 0.6985, 0.8968], ["Ti", 0.6772, 0.2264, 0.9268], ["O", 0.3313, 0.6612, 0.6235], ["Ti", 0.7369, 0.2317, 0.8399], ["O", 0.9326, 0.552, 0.6519], ["O", 0.177, 0.9539, 0.6839], ["O", 0.6149, 0.217, 0.8021], ["O", 0.5274, 0.6843, 0.5508], ["O", 0.1201, 0.5993, 0.5669], ["Ti", 0.9911, 0.2002, 0.907], ["O", 0.8751, 0.6991, 0.7991], ["O", 0.4008, 0.0344, 0.8749], ["O", 0.2282, 0.3463, 0.757], ["Ga", 0.8469, 0.5201, 0.6025], ["O", 0.8502, 0.1927, 0.8845], ["Ti", 0.5025, 0.1802, 0.5933], ["Ti", 0.5813, 0.9951, 0.8568], ["O", 0.8243, 0.1768, 0.7882], ["O", 0.7738, 0.3089, 0.7302], ["Ti", 0.9115, 0.3319, 0.7655], ["O", 0.5234, 0.2854, 0.64], ["O", 0.7421, 0.4299, 0.6391], ["O", 0.5746, 0.2944, 0.5638], ["O", 0.3481, 0.8546, 0.5738], ["O", 0.6706, 0.7987, 0.7988], ["O", 0.5522, 0.2084, 0.7187], ["O", 0.7327, 0.7924, 0.7224], ["Ga", 0.5667, 0.8881, 0.7594], ["Ti", 0.1936, 0.189, 0.7585], ["O", 0.2477, 0.2196, 0.9067], ["Ga", 0.5539, 0.943, 0.6579], ["O", 0.4177, 0.9214, 0.4574], ["Ti", 0.6321, 0.6086, 0.5223], ["Ga", 0.8153, 0.8684, 0.8193], ["O", 0.0335, 0.2364, 0.7773]]}, "definitions": "The barrier for holes is the channel's valence edge less the insulator's, and that for electrons is the insulator's conduction edge less the channel's. By our own rule, the glass's valence edge passes over one filled level for every 20 anions, which in oxides usually puts it 0.2 to 0.7 eV under the highest, and with nitrogen can put it further. Its conduction edge passes over up to as many empty levels that are spread over fewer than ten atoms.", "run_times": ["r²SCAN and HSE06 on the channel's crystal in our DFT code (8 atoms): 44 s on 16 vCPUs (Intel Xeon).", "melt, quench and vibrations of the glass with PET-MAD, 6 runs (114 atoms): 1,503 to 3,183 s each on 4 vCPUs (AMD EPYC, Intel Xeon).", "r²SCAN relaxation of the glass in our DFT code, 6 runs (114 atoms): 190 to 636 s each on 16 vCPUs (AMD EPYC).", "levels of the glass in our DFT code, once with HSE06 and twice with dielectric-dependent PBE0, 6 runs (114 atoms): 344 to 808 s each on 16 vCPUs (AMD EPYC).", "melt and quench of the insulator on the channel with PET-MAD, 10 runs (238 atoms): 566 to 1,295 s each on 16 vCPUs (AMD EPYC, Intel Xeon).", "r²SCAN relaxation of the stack in our DFT code, 10 runs (238 atoms): 259 to 863 s each on 16 vCPUs (AMD EPYC, Intel Xeon)."]}